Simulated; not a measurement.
{"property": "formation energy and charge levels of a defect in a 2D semiconductor or insulator", "host": "monolayer WS₂ (2H)", "formula": "WS2", "defect": "a vacancy on a site of S beside a vacancy on a site of S in the same plane of atoms", "symbol": "v_S–v_S", "series": ["Atoms on a site of S, beside a vacancy on a site of S in the same plane of atoms, in monolayer WS₂, with what is put in changing", "Monolayers with a vacancy on the site of an anion beside a vacancy on the site of an anion in the same plane of atoms, with the host changing"], "method": "Plane-wave PAW DFT in our DFT code, on a free-standing monolayer that repeats only in its plane, with no symmetry and no vibrations. r²SCAN+rVV10 made 57 rough relaxations in a cell of 48 sites at one k-point, from different sites, remade bonds, random moves and net spins, and from the lowest neutral shapes among 120 relaxations in the learned potential PET-MAD and in another. r²SCAN+rVV10 relaxed the lowest few at each charge in the main cell of 108 sites at Γ, and HSE06, which has no dispersion here, relaxed the lowest few of those, and each charge's shape at the next. r²SCAN+rVV10 also tried HSE06's lowest. rev-vdW-DF2 relaxed only r²SCAN+rVV10's lowest, or failing that HSE06's. Each of these three functionals has its own lattice, which is held. Forces were brought under 0.025 eV/Å. The charges from −2 to +2 were tried. The screened hybrid is a single point on HSE06's structure. It is r²SCAN with a share of exact exchange that follows the sheet's calculated screening, from 7% at short range to 100% at long range. Spin–orbit coupling is only in the values that name it, which are single points with any moment along the normal. Each listed charge's lowest state in the main cell was tested by our DFT code's search for lower electronic states. A charged cell is corrected to a lone defect by our own form of the dielectric-slab correction (after Komsa and others, Phys. Rev. X 4, 031044), with r²SCAN+rVV10's static polarisabilities and the far atoms' potentials. The large cell has 243 sites.", "lab_check_and_known_error": "This kind missed its lab check for levels, sites and ionisation energies, and passed it for the type of doping. The levels were measured by tunnelling in Mo and W dichalcogenides on substrates, while these sheets are free, and are themselves uncertain by 0.1 to 0.35 eV. With spin–orbit shifts added, HSE06's one-electron levels missed 21 measured depths by 0.30 eV on average (14% of the gap, against a mark of 10%), mostly by being shallower, and ordered 87% of clearly different pairs rightly. Its charge transition levels missed 12 by 0.29 eV (15%), the screened hybrid's by 0.27 (14%), and both ordered only 55% rightly. HSE06 had the measured type of doping in 24 of 26 cases, and the site, shape or spin in 10 of 14, some of them measured on thicker crystals, and two hosts' ionisation energies missed by 3% on average. Before doubtful measurements were set aside those were 25 of 29, 10 of 15 and, for three hosts, 6%. No formation energy was checked against a measurement. In r²SCAN+rVV10, and mostly in Mo and W dichalcogenides, a cell about twice as large moved formation energies and levels by 0.02 eV on average (under 1% of the mean energy or gap), though a shallow carrier's can move by 0.2. In that functional VASP repeated 49 formation energies to 0.02 eV on average (0.7% of their mean size), and 99 levels to under 0.01 eV (0.3% of the gap). In 59 cases from across this kind, a search with three times the starts found an HSE06 state that was over 0.1 eV lower (4% of a typical gap) at 10 of 195 charges, by up to 0.85 eV, though at none in a Mo or W dichalcogenide.", "definitions": "A defect counts as named while its guests stay near their sites and no other atom leaves its own by most of a bond. Other defects of the same atoms, such as swaps, weren't searched in full. Charge transition levels are thermodynamic, between the lowest shapes and spins found at each charge, and include the weakly screened energy of charging a sheet in vacuum. Of the band gaps, only the screened hybrid's and G₀W₀'s have that energy too, so a level just beyond another method's edge (a negative depth) can be inside a free sheet's gap. The screened hybrid's depths can be a few tenths of an eV too large, as its gap is mostly wider than G₀W₀'s and lacks spin–orbit coupling. A substrate or a dielectric would narrow the gap, and make donors and acceptors shallower. A carrier spreads over the cell if its mean weight on the outer half of the atoms is over 60% of that on all. A charge that is only such a carrier isn't counted, and a method that doesn't hold a charge has no value for its levels. A defect that is positive at mid-gap acts as a donor, and one that is negative as an acceptor, while a neutral one may still be a deep trap. There two charges are given where a level lies within 0.1 eV, and a neutral defect's spread carrier counts as given up. The screening length is 2π times the in-plane polarisability. One-electron levels are Kohn–Sham eigenvalues above that method's valence band, aligned by the far atoms with no charge correction. They're among the ten bands on either side of the last filled one, less those that spread over the cell. Without spin or spin–orbit coupling each holds two electrons. HSE06's solid reservoirs have r²SCAN+rVV10's cells, which are scaled to its own minimum unless they hold layers, chains or molecules. In a limit that is rich in one of the host's elements, the monolayer sets the other's, and no further compound is considered. A method in which the monolayer is unstable against its elements has no such limits. Heights count from the bent sheet, and nearest atoms are in Å from the defect's middle, with z along the normal. Moments are Hirshfeld's. A small v is a vacancy.", "notes": ["At the charge +2, r²SCAN+rVV10 didn't hold a further hole at the defect.", "At the charge +1, r²SCAN+rVV10 didn't hold a further hole at the defect.", "In HSE06 the level to the charge -2 lies well inside the conduction band, and isn't listed."], "host_values": {"lattice_constants_Å": {"HSE06": [3.159], "r²SCAN+rVV10": [3.17], "rev-vdW-DF2": [3.173]}, "bonds_in_HSE06_Å": {"W–S": [2.4]}, "band_gap_eV": {"HSE06": 2.36, "screened hybrid": 2.93, "r²SCAN+rVV10": 1.97, "rev-vdW-DF2": 1.86, "r²SCAN+rVV10 with spin–orbit coupling": 1.71, "G₀W₀ from r²SCAN, on HSE06's structure": 2.7}, "valence_band_from_the_vacuum_eV": {"HSE06": -6.11, "screened hybrid": -6.43, "r²SCAN+rVV10": -5.95, "rev-vdW-DF2": -5.93, "r²SCAN+rVV10 with spin–orbit coupling": -5.72}, "static_screening_length_in_r²SCAN+rVV10_Å": 37.7, "formation_energy_eV_per_formula_unit": {"HSE06": -2.74, "r²SCAN+rVV10": -2.55, "rev-vdW-DF2": -2.49}}, "formation_energy_when_neutral_eV": {"from α-S": {"HSE06": 6.11, "r²SCAN+rVV10": 6.18, "rev-vdW-DF2": 5.89, "r²SCAN+rVV10 in the large cell": 6.14}, "W-rich": {"HSE06": 3.37, "r²SCAN+rVV10": 3.63, "rev-vdW-DF2": 3.4}, "S-rich": {"HSE06": 6.11, "r²SCAN+rVV10": 6.18, "rev-vdW-DF2": 5.89}}, "energy_to_part_it_into_its_two_neutral_defects_eV": {"HSE06": 0.0, "r²SCAN+rVV10": 0.01, "rev-vdW-DF2": 0.01}, "charge_with_the_Fermi_level_at_mid_gap": {"HSE06": "0", "screened hybrid": "0", "r²SCAN+rVV10": "0", "rev-vdW-DF2": "0"}, "charges_stable_within_the_gap": {"HSE06": [0, -1], "screened hybrid": [0, -1]}, "charge_transition_levels": [{"transition": "(0/-1)", "from_the_vacuum_eV": {"HSE06": -4.24, "screened hybrid": -4.28, "r²SCAN+rVV10": -4.29, "rev-vdW-DF2": -4.36, "r²SCAN+rVV10 with spin–orbit coupling": -4.29, "r²SCAN+rVV10 in the large cell": -4.3}, "above_the_valence_band_eV": {"HSE06": 1.87, "screened hybrid": 2.15, "r²SCAN+rVV10": 1.66, "rev-vdW-DF2": 1.57, "r²SCAN+rVV10 with spin–orbit coupling": 1.43, "r²SCAN+rVV10 in the large cell": 1.65}, "below_the_conduction_band_eV": {"HSE06": 0.49, "screened hybrid": 0.78, "r²SCAN+rVV10": 0.32, "rev-vdW-DF2": 0.3, "r²SCAN+rVV10 with spin–orbit coupling": 0.28, "r²SCAN+rVV10 in the large cell": 0.32}}], "agreement_of_the_methods": "HSE06, r²SCAN+rVV10 and rev-vdW-DF2 agree on the sign of the formation energy from the elements, and span 0.29 eV, or 5% of the largest. HSE06, screened hybrid, r²SCAN+rVV10 and rev-vdW-DF2 agree on its charge at mid-gap. From the vacuum, the 4 functionals' (0/-1) levels span 0.12 eV, or 5% of HSE06's gap.", "states": [{"charge": 0, "method": "HSE06", "net_spin_μB": 0, "structure": "A site of S is empty, and around it W–W is 2.99 (×2) and 3.09 Å, against 3.16 Å in the perfect sheet. A site of S is empty, and around it W–W is 2.99 (×2) and 3.09 Å, against 3.16 Å in the perfect sheet. The two sites are 3.16 Å apart, in one plane of atoms.", "one_electron_levels_in_the_gap_eV": {"HSE06": ["1.76: empty, 68% on W, 32% on S", "1.79: empty, 70% on W, 30% on S", "2.12: empty, 67% on W, 33% on S"], "r²SCAN+rVV10 with spin–orbit coupling": ["1.05 (×2): empty", "1.25 (×2): empty", "1.44 (×2): empty"]}, "nearest_atoms": ["W 0.70 2.20 -0.18", "W 0.80 -3.11 -0.15", "W -2.29 2.24 -0.15", "W 2.26 -0.50 -0.18", "W -0.72 -0.41 -0.25", "S 2.14 1.24 1.43", "S -2.16 -1.25 1.43", "S 3.81 -1.36 1.45", "S 0.72 3.98 1.45", "S -3.82 1.37 1.48", "S -0.72 -3.99 1.48", "S -2.31 4.02 1.46", "S 2.32 -4.01 1.46", "S 0.77 -1.39 -1.80", "S -0.82 1.36 -1.80"]}, {"charge": -1, "method": "HSE06", "net_spin_μB": 1, "structure": "A site of S is empty, and around it W–W is 3.04 (×2) and 3.06 Å, against 3.16 Å in the perfect sheet. A site of S is empty, and around it W–W is 3.05 Å, against 3.16 Å in the perfect sheet. The two sites are 3.16 Å apart, in one plane of atoms.", "largest_moments_μB": ["W 0.24", "W 0.20", "W 0.19", "W 0.06"], "one_electron_levels_in_the_gap_eV": {"HSE06": ["1.23: up, filled, 68% on W, 32% on S", "2.15: up, empty, 72% on W, 28% on S", "2.27: up, empty, 68% on W, 32% on S", "0.13: down, filled, 63% on W, 37% on S", "1.97: down, empty, 68% on W, 32% on S", "2.21: down, empty, 71% on W, 29% on S"], "r²SCAN+rVV10 with spin–orbit coupling": ["1.00: filled", "1.30: empty", "1.49: empty", "1.56: empty", "1.62: empty", "1.69: empty"]}, "charge_correction_eV": 0.79, "nearest_atoms": ["W 0.77 -3.08 -0.15", "W -2.30 2.21 -0.15", "W 2.28 -0.45 -0.22", "W 0.75 2.19 -0.22", "W -0.77 -0.44 -0.24", "S 2.18 1.26 1.44", "S -2.19 -1.26 1.45", "S 0.74 3.95 1.43", "S 3.80 -1.34 1.43", "S -0.74 -3.98 1.48", "S -3.82 1.35 1.48", "S -2.31 3.99 1.46", "S 2.31 -3.99 1.46", "S 0.77 -1.36 -1.80", "S -0.80 1.35 -1.80"]}], "run_times": ["r²SCAN+rVV10 single point in our DFT code (48 atoms): 13 s on 4 vCPUs (AMD EPYC).", "r²SCAN+rVV10 rough relaxations of the search, up to eight in turn, in our DFT code, 15 runs (46 atoms): 31 to 737 s each on 4 vCPUs (AMD EPYC, Intel Xeon).", "relaxations with a learned potential, and not DFT (46 atoms): 6 s on one shared H100.", "relaxations with the learned potential PET-MAD, and not DFT (46 atoms): 105 s on 16 vCPUs (AMD EPYC).", "r²SCAN+rVV10 single point in our DFT code, 5 runs (106 to 108 atoms): 18 to 49 s each on 16 vCPUs (AMD EPYC).", "r²SCAN+rVV10 relaxation in our DFT code, 7 runs (106 atoms): 29 to 101 s each on 16 vCPUs (AMD EPYC, Intel Xeon).", "HSE06 single point in our DFT code (108 atoms): 15 s on one H200.", "HSE06 relaxation in our DFT code, 6 runs (106 atoms): 12 to 35 s each on one H200.", "HSE06 search for a lower electronic state in our DFT code, 3 runs (106 atoms): 31 to 47 s each on one H200.", "r²SCAN+rVV10 search for a lower electronic state in our DFT code, 4 runs (106 atoms): 124 to 383 s each on 16 vCPUs (AMD EPYC, Intel Xeon).", "screened hybrid single point in our DFT code (108 atoms): 20 s on one H200.", "screened hybrid single point with a search for a lower electronic state in our DFT code, 3 runs (106 atoms): 30 to 77 s each on one H200.", "rev-vdW-DF2 single point in our DFT code (108 atoms): 19 s on 16 vCPUs (AMD EPYC).", "rev-vdW-DF2 relaxation with a search for a lower electronic state in our DFT code, 3 runs (106 atoms): 30 to 120 s each on 16 vCPUs (AMD EPYC).", "r²SCAN+rVV10 spin–orbit single point in our DFT code (108 atoms): 9 s on one H200.", "r²SCAN+rVV10 spin–orbit single point with a search for a lower electronic state in our DFT code, 3 runs (106 atoms): 14 to 28 s each on one H200.", "r²SCAN+rVV10 single point in our DFT code (243 atoms): 12 s on one H100.", "r²SCAN+rVV10 relaxation in our DFT code, 3 runs (241 atoms): 17 to 26 s each on one H200.", "HSE06 search for a lower electronic state in our DFT code (106 atoms): 999 s on 32 vCPUs (Intel Xeon)."]}